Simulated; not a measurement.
{"formula": "K3ScMo3O12", "space_group": "Pca2_1", "property": "relaxed structure and formation energy", "method": {"name": "r²SCAN", "program": "dft", "known_error": "On oxides and halides in our tests, it missed measured formation enthalpies by 0.07 eV per atom and volumes by 1% on average. Its competing phases and elements may have used any of our builds. Put on one zero, their energies agreed within 0.13 meV per atom in nine of ten, but about one magnetic run in fifty ended in another state."}, "notes": ["The hull is built from a list of measured and predicted phases of these elements, in the same method. Most of those were relaxed by a learned potential and then loosely by DFT, which in a few left the potential's cell as it was.", "In our tests the cohesive energies of 22 transition metals missed by 0.4 eV per atom on average, and a compound carries its elements' errors in proportion.", "A label such as K1 counts that element's sites, in the structure's order.", "The formation energy is relative to bcc K, hcp Sc (ferromagnetic in r²SCAN, unlike the real metal; the moments lower that metal by about 40 meV per Sc atom), bcc Mo and O₂ molecules.", "In a wide-gap oxide of Ti, V, Nb, Ta, Mo or W, the gap in r²SCAN is typically 0 to 15% below the measured edge of absorption, by our tests."], "caution": "Some of these results are doubtful; see the notes after them.", "structure": {"cell": {"a": 10.895, "b": 9.346, "c": 13.682}, "sites": [["K", "4a", 0.0176, 0.0278, 0], ["K", "4a", 0.2237, 0.6815, 0.0143], ["K", "4a", 0.2294, 0.0451, 0.7173], ["Sc", "4a", 0.2615, 0.4342, 0.2658], ["Mo", "4a", 0.0378, 0.7534, 0.7534], ["Mo", "4a", 0.0581, 0.7516, 0.2661], ["Mo", "4a", 0.1695, 0.3166, 0.5129], ["O", "4a", 0.0158, 0.2761, 0.4955], ["O", "4a", 0.0783, 0.8813, 0.1751], ["O", "4a", 0.0692, 0.8998, 0.8279], ["O", "4a", 0.1266, 0.8129, 0.3733], ["O", "4a", 0.1257, 0.2752, 0.2461], ["O", "4a", 0.1034, 0.2745, 0.7859], ["O", "4a", 0.1165, 0.5994, 0.7982], ["O", "4a", 0.0971, 0.7992, 0.6386], ["O", "4a", 0.1317, 0.5905, 0.2276], ["O", "4a", 0.1876, 0.4266, 0.619], ["O", "4a", 0.2242, 0.4249, 0.4139], ["O", "4a", 0.2488, 0.155, 0.5265]], "relaxed_in": "r²SCAN", "before_relaxation": {"source": "a measured one from the Crystallography Open Database", "space_group": "Pca2_1", "cell": {"a": 10.867, "b": 9.327, "c": 13.635}, "sites": [["K", "4a", 0.0174, 0.0372, 0], ["K", "4a", 0.2328, 0.6872, 0.0099], ["K", "4a", 0.2355, 0.0438, 0.7283], ["Sc", "4a", 0.2493, 0.4306, 0.2566], ["Mo", "4a", 0.0477, 0.7539, 0.7564], ["Mo", "4a", 0.0508, 0.7488, 0.2597], ["Mo", "4a", 0.1661, 0.3163, 0.5043], ["O", "4a", 0.0098, 0.3033, 0.5276], ["O", "4a", 0.067, 0.8801, 0.1761], ["O", "4a", 0.0757, 0.8838, 0.8426], ["O", "4a", 0.1021, 0.8142, 0.3645], ["O", "4a", 0.111, 0.269, 0.2399], ["O", "4a", 0.1141, 0.2821, 0.7798], ["O", "4a", 0.1207, 0.5964, 0.7959], ["O", "4a", 0.1242, 0.8168, 0.6489], ["O", "4a", 0.1267, 0.5833, 0.2231], ["O", "4a", 0.1978, 0.414, 0.6151], ["O", "4a", 0.2138, 0.4294, 0.4129], ["O", "4a", 0.2273, 0.1478, 0.4929]]}}, "values": {"formation_energy_eV_per_atom": -2.474, "energy_above_hull_meV_per_atom": 1, "cohesive_energy_eV_per_atom": 5.5, "band_gap_eV": 4.44, "gap_is_direct": false, "least_direct_gap_eV": 4.47, "density_g_per_cm3": 3.06, "volume_Å3_per_atom": 18.33, "magnetic_order": "none", "dimensions_of_bonding": 3, "is_polar": true, "nearest_neighbours_Å": {"Mo–O": 1.73, "Sc–O": 2.07, "K–O": 2.65}, "neighbours": {"K1": "7 O (6 at 2.70 to 2.86 and 1 at 3.39 Å) [1 more O at 3.84 Å]", "K2": "8 O at 2.65 to 3.29 Å [1 more O at 3.67 Å]", "K3": "8 O (6 at 2.66 to 2.92 and 2 at 3.42 to 3.47 Å) and 1 Mo at 3.47 Å [1 more O at 3.84 Å]", "Sc": "6 O at 2.07 to 2.11 Å [ScO₆ octahedron, angles 85 to 98°]", "Mo1, Mo2 and Mo3": "4 O at 1.73 to 1.80 Å [MoO₄ tetrahedron, angles 105 to 114°]", "O1 and O3": "1 Mo at 1.73 to 1.74 Å and 2 K at 2.65 to 2.86 Å", "O2": "1 Mo at 1.75 Å and 4 K (2 at 2.66 to 2.84 and 2 at 3.29 to 3.47 Å)", "O4 and O12": "1 Mo at 1.74 to 1.75 Å and 3 K (2 at 2.77 to 2.83 and 1 at 3.39 to 3.42 Å)", "O5, O6, O10 and O11": "1 Mo at 1.79 to 1.80 Å, 1 Sc at 2.07 to 2.11 Å (Mo–O–Sc 139 to 146°) and 1 K at 2.70 to 2.94 Å", "O7 and O9": "1 Mo at 1.78 to 1.79 Å, 1 Sc at 2.09 to 2.10 Å (Mo–O–Sc 145 to 146°) and 1 K at 3.20 to 3.27 Å", "O8": "1 Mo at 1.75 Å and 3 K (1 at 2.79, 1 at 2.81 and 1 at 2.92 Å)"}, "shortest_distances_of_other_pairs_Å": {"Sc–Mo": 3.67, "K–Sc": 3.7, "K–K": 3.94}, "lowest_mixture_of_other_formulas": [{"formula": "K5ScMo4O16", "space_group": "C2/c", "share_of_atoms": 0.684, "formation_energy_eV_per_atom": -2.429, "structure_is_by_analogy": true}, {"formula": "KScMo2O8", "space_group": "P-3m1", "share_of_atoms": 0.316, "formation_energy_eV_per_atom": -2.577, "structure_is_from": "the Materials Project"}], "energy_above_that_mixture_meV_per_atom": 1}, "measured": ["Measured at an unlisted temperature: a = 10.867 Å, b = 9.327 Å and c = 13.635 Å (Zhurnal Neorganicheskoi Khimii 26, 2112, 1981; COD 1529892). The relaxed volume is 0.8% larger. In the measured cell, the relaxed fractional coordinates put the farthest atom 0.52 Å from its measured place.", "Measured: volume 18.18 Å³/atom (diffraction)."], "notes_on_the_results": {"notes": ["DFT reaches this structure both by itself and after a learned potential has taken the relaxation's first steps. No distortion of lower symmetry was looked for, except any that an order of spins or orbitals brings, so the crystal may be unstable against one.", "The crystal's relaxation moved far from the starting structure.", "Through its 6 O, Sc shares corners with 6 Mo. Through its 4 O, each Mo shares corners with 2 Sc. That count leaves out K.", "Another structure of this formula, one from the Materials Project in space group Pbcm, lies 3 meV per atom above the crystal, which counts as a tie, and has nearly the same volume.", "The relaxed crystal is itself among the listed phases, one from the Materials Project, and the Materials Project or the COD lists a sample in its space group.", "No moments survive from a start with parallel spins.", "The band gap is indirect, from Γ to the zone-boundary point k = (0, 0.5, 0). The least direct gap lies at the zone-boundary point k = (0, 0.5, 0). Here k is in the reciprocal axes of the conventional cell."]}, "run_times": {"relaxation_and_ground_state": ["The learned potential PET-MAD, first guess at the structure, which DFT may not use (76 atoms): 1.9 min on 4 vCPUs (AMD EPYC).", "r²SCAN single point, 3 runs (76 atoms): from 22 s to 48 s (both of those: 8 k-points, spin-polarised) on 16 vCPUs, summing to 1.7 min.", "r²SCAN relaxation, 2 runs (76 atoms, 8 k-points): 27 s (7 steps) and 58 s (5 steps) on 16 vCPUs.", "r²SCAN single point with band energies, 2 runs (76 atoms, 8 k-points): 71 s (bands at 52 k-points) and 75 s (bands at 29 k-points) on 16 vCPUs (AMD EPYC).", "Together these used 96 vCPU-minutes."]}}